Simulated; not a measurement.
{"formula": "Y4Fe4Co12B3C", "space_group": "P-6m2", "property": "magnetic ground state among collinear orders", "method": {"name": "r²SCAN", "program": "dft", "known_error": "On metals of V to Ni other than oxides and halides in our tests, it told rightly whether a magnet has a net moment or is an antiferromagnet in 82 of 96, made strong magnets' net moments 14% too large on average, and gave moments to 13 of 22 that have no magnetic order. Its competing phases and elements may have used any of our builds. Put on one zero, their energies agreed within 0.13 meV per atom in nine of ten, but about one magnetic run in fifty ended in another state."}, "notes": ["The moments are spins alone, and a site's is that within a sphere whose radius is about 0.4 of its atom's shortest bond.", "A label such as Y3 counts that element's sites, in the structure's order.", "r²SCAN puts the magnetic metals Cr, Fe and Co too low in energy beside many of their compounds, so one that has been made can seem unstable, most of all where that element is among its competing phases.", "Plain r²SCAN's moments in the antiferromagnetic metals that we tested were about right where the measured ones are large, but 1 to 2 μB too high where those are about 2 μB or less. Plain r²SCAN also gives moments, small or large, to many metals that have no magnetic order."], "caution": "Some of these results are doubtful; see the notes after them.", "structure": {"cell": {"a": 5.065, "c": 13.483}, "sites": [["Y", "1a", 0, 0, 0], ["Y", "1b", 0, 0, 0.5], ["Y", "2g", 0, 0, 0.2524], ["Fe", "2h", "1/3", "2/3", 0.2533], ["Fe", "2i", "2/3", "1/3", 0.2515], ["Co", "6n", 0.4999, 0.5001, 0.1075], ["Co", "6n", 0.5021, 0.4979, 0.3979], ["B", "1c", "1/3", "2/3", 0], ["B", "1d", "1/3", "2/3", 0.5], ["B", "1e", "2/3", "1/3", 0], ["C", "1f", "2/3", "1/3", 0.5]], "relaxed_in": "r²SCAN", "starting_structure": "a calculated one from the Materials Project"}, "values": {"magnetic_order": "antiferromagnetic", "kind_of_order_is_decided_in_this_method": false, "net_moment_μB_per_formula_unit": 0.0, "site_moments_μB": {"Y3": [0.22, -0.22], "Fe1": [2.96, -2.96], "Fe2": [2.95, -2.95], "Co1": [1.42, -1.42], "Co2": [1.26, -1.26]}, "list_of_orders": [{"order": "the ground state's order (spins opposed in none of the Co1–Fe1 pairs at 2.44 Å, all of the Co2–Co2 pairs at 2.73 Å, all of the Co1–Co1 pairs at 2.89 Å and none of the Fe1–Fe2 pairs at 2.91 Å)", "energy_meV_per_magnetic_atom": -3.5}, {"order": "parallel spins (1.0 μB on Co)", "energy_meV_per_magnetic_atom": 0}, {"order": "spins opposed in none of the Co1–Fe1 pairs at 2.44 Å, none of the Co2–Co2 pairs at 2.73 Å, all of the Co1–Co1 pairs at 2.89 Å and none of the Fe1–Fe2 pairs at 2.91 Å", "energy_meV_per_magnetic_atom": 0.8}]}, "ground_state": {"method": "r²SCAN", "program": "dft", "energy_above_hull_meV_per_atom": 106}, "notes_on_the_results": {"notes": ["By their coarse meshes of k-points, the list's energies can be several meV off.", "The magnetic order is undecided, since the lowest states are too close to rank with confidence. One of them has a net moment of 20.3 μB per formula unit, and the values are for another. Spins are parallel out to 2.56 Å, and opposed in all of the Co2–Co2 pairs at 2.75 Å and in all of the Co1–Co1 pairs at 2.90 Å. The spins form (001) layers 1.9 to 2.9 Å apart, three up and three down.", "This is the lowest state found from 74 collinear starts. The list's distances and energies, per Fe or Co atom, are from rougher runs with fewer k-points, on the structure relaxed from parallel spins. With the two compared states relaxed and with the full k-points, this state lies 3.7 meV per Fe or Co atom below parallel spins. The list leaves out further states, from +1.7 up."]}}